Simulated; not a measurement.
{"series": "Core levels after a step on hydroxylated α-Al₂O₃(0001), with 15.3 bridging OH per nm²: first a precursor of Si binds at O–H and loses NMe₂ as HNMe₂; and in this step the grafted group loses NMe₂ as HNMe₂ to another O–H", "what_changes": "the rest of the precursor", "about": "These values are gathered from the members' own records, and the series may have further members that aren't given here. A pair of members is compared in the methods that have both. The methods disagree on it if two put it in opposite orders, each by more than any stated margin, and it's otherwise too close to tell if one is within that margin. Signs are counted likewise. A percentage is null where the mean size is within the margin. Agreement between methods doesn't show that they're right.", "quantities": [{"quantity": "Si 2p3/2 binding energy from the clean face's vacuum level, in eV", "methods_and_checks": ["Plane-wave PAW DFT in VASP 6.6.1, as the difference of total energies with and without a core hole, corrected on a surface for the hole's periodic images. Each functional takes the same structure, which r²SCAN+rVV10 in our DFT code relaxed, mostly from a learned potential's proposal. Each element's binding energies are tied to one measured line, so the functionals' agreement on their size shows little, and it's their changes between members that test them. The runs have a frozen core, and on our test molecules r²SCAN's 2p shifts of Al, Si, P and S were on average 6 to 7% larger than all-electron PySCF's, by up to 0.6 eV, and some metals' were off by as large a share or more. A small shift whose initial- and final-state parts nearly cancel can be off by a larger one. A member with unlike atoms of an element gives the sort that its note names. Unless the quantity names an element, that atom can be of another element from one member to the next, as the one that binds comes first. Outside metals each face has its own zero, its vacuum level, so a change of binding energy between faces includes that of their potentials, and spectra wouldn't show it as it stands. Members can differ in their site and coverage, and their own records have the known errors."], "members": [{"member": "SiH(NMe₂)₃", "note": "2p3/2 of Si in C2H7NSi, bonded to H and N, and to 2 O of the surface; its own record has a doubt; its sort is unchecked against measurements", "r²SCAN": 105.62, "HSE06": 105.64, "PBEsol": 105.49}, {"member": "SiMe₂(NMe₂)₂", "note": "2p3/2 of Si in C2H6Si, bonded to 2 C, and to 2 O of the surface; its sort is unchecked against measurements", "r²SCAN": 105.19, "HSE06": 105.2, "PBEsol": 105.1}], "agreement": {"margin": 0.1, "all methods": {"on_each_member's_sign": {"agree": 2, "disagree": 0}, "on_each_pair's_order": {"agree": 1, "disagree": 0}}, "HSE06 against r²SCAN": {"on_each_member's_sign": {"agree": 2, "disagree": 0}, "on_each_pair's_order": {"agree": 1, "disagree": 0}, "mean_difference": 0.015, "mean_absolute_difference_as_percent_of_the_mean_size": 0.0, "mean_absolute_difference_in_changes_between_members_as_percent_of_their_mean_size": 2.3}, "PBEsol against r²SCAN": {"on_each_member's_sign": {"agree": 2, "disagree": 0}, "on_each_pair's_order": {"agree": 1, "disagree": 0}, "mean_difference": -0.11, "mean_absolute_difference_as_percent_of_the_mean_size": 0.1, "mean_absolute_difference_in_changes_between_members_as_percent_of_their_mean_size": 9.3}}}, {"quantity": "C 1s binding energy from the clean face's vacuum level, in eV", "methods_and_checks": ["Plane-wave PAW DFT in VASP 6.6.1, as the difference of total energies with and without a core hole, corrected on a surface for the hole's periodic images. Each functional takes the same structure, which r²SCAN+rVV10 in our DFT code relaxed, mostly from a learned potential's proposal. Each element's binding energies are tied to one measured line, so the functionals' agreement on their size shows little, and it's their changes between members that test them. The runs have a frozen core, and on our test molecules r²SCAN's 2p shifts of Al, Si, P and S were on average 6 to 7% larger than all-electron PySCF's, by up to 0.6 eV, and some metals' were off by as large a share or more. A small shift whose initial- and final-state parts nearly cancel can be off by a larger one. A member with unlike atoms of an element gives the sort that its note names. Unless the quantity names an element, that atom can be of another element from one member to the next, as the one that binds comes first. Outside metals each face has its own zero, its vacuum level, so a change of binding energy between faces includes that of their potentials, and spectra wouldn't show it as it stands. Members can differ in their site and coverage, and their own records have the known errors."], "members": [{"member": "SiH(NMe₂)₃", "note": "1s of C in C2H7NSi, bonded to 3 H and N; its own record has a doubt; its sort is unchecked against measurements", "r²SCAN": 289.76, "HSE06": 289.77, "PBEsol": 289.73}, {"member": "SiMe₂(NMe₂)₂", "note": "1s of C in C2H6Si, bonded to 3 H and Si; its sort is unchecked against measurements", "r²SCAN": 288.13, "HSE06": 288.15, "PBEsol": 288.17}], "agreement": {"margin": 0.1, "all methods": {"on_each_member's_sign": {"agree": 2, "disagree": 0}, "on_each_pair's_order": {"agree": 1, "disagree": 0}}, "HSE06 against r²SCAN": {"on_each_member's_sign": {"agree": 2, "disagree": 0}, "on_each_pair's_order": {"agree": 1, "disagree": 0}, "mean_difference": 0.015, "mean_absolute_difference_as_percent_of_the_mean_size": 0.0, "mean_absolute_difference_in_changes_between_members_as_percent_of_their_mean_size": 0.6}, "PBEsol against r²SCAN": {"on_each_member's_sign": {"agree": 2, "disagree": 0}, "on_each_pair's_order": {"agree": 1, "disagree": 0}, "mean_difference": 0.005, "mean_absolute_difference_as_percent_of_the_mean_size": 0.0, "mean_absolute_difference_in_changes_between_members_as_percent_of_their_mean_size": 4.3}}}, {"quantity": "shift from the substrate's own line, of a surface atom that the species has changed, in eV", "methods_and_checks": ["Plane-wave PAW DFT in VASP 6.6.1, as the difference of total energies with and without a core hole, corrected on a surface for the hole's periodic images. Each functional takes the same structure, which r²SCAN+rVV10 in our DFT code relaxed, mostly from a learned potential's proposal. Each element's binding energies are tied to one measured line, so the functionals' agreement on their size shows little, and it's their changes between members that test them. The runs have a frozen core, and on our test molecules r²SCAN's 2p shifts of Al, Si, P and S were on average 6 to 7% larger than all-electron PySCF's, by up to 0.6 eV, and some metals' were off by as large a share or more. A small shift whose initial- and final-state parts nearly cancel can be off by a larger one. A member with unlike atoms of an element gives the sort that its note names. Unless the quantity names an element, that atom can be of another element from one member to the next, as the one that binds comes first. Outside metals each face has its own zero, its vacuum level, so a change of binding energy between faces includes that of their potentials, and spectra wouldn't show it as it stands. Members can differ in their site and coverage, and their own records have the known errors."], "members": [{"member": "SiH(NMe₂)₃", "note": "1s of surface O bonded to 2 Al, and to Si of the species; its own record has a doubt; its sort is unchecked against measurements", "r²SCAN": 0.81, "HSE06": 0.8, "PBEsol": 0.76}, {"member": "SiMe₂(NMe₂)₂", "note": "1s of surface O bonded to 2 Al, and to Si of the species; its sort is unchecked against measurements", "r²SCAN": 0.48, "HSE06": 0.47, "PBEsol": 0.45}], "agreement": {"margin": 0.1, "all methods": {"on_each_member's_sign": {"agree": 2, "disagree": 0}, "on_each_pair's_order": {"agree": 1, "disagree": 0}}, "HSE06 against r²SCAN": {"on_each_member's_sign": {"agree": 2, "disagree": 0}, "on_each_pair's_order": {"agree": 1, "disagree": 0}, "mean_difference": -0.01, "mean_absolute_difference_as_percent_of_the_mean_size": 1.6, "mean_absolute_difference_in_changes_between_members_as_percent_of_their_mean_size": 0.0}, "PBEsol against r²SCAN": {"on_each_member's_sign": {"agree": 2, "disagree": 0}, "on_each_pair's_order": {"agree": 1, "disagree": 0}, "mean_difference": -0.04, "mean_absolute_difference_as_percent_of_the_mean_size": 6.2, "mean_absolute_difference_in_changes_between_members_as_percent_of_their_mean_size": 6.1}}}]}